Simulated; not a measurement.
{"material": "amorphous SiO₂/largely crystalline HfO₂ with an oxide layer of 75% Mg and 25% Y", "family": "dipole layers between amorphous silica and largely crystalline hafnia", "design": {"dopant": "Mg", "codopant": "Y", "share": 25}, "added_cations_1e14_per_cm2": {"Mg": 5.44, "Y": 1.81}, "method": "Learned potentials made this structure. NEP89 quenched the two films, and PET-MAD relaxed them, and then, with every mass set to 25 u, melted the middle of the stack at 5000 K, held it at 3200 K for 4.5 ps, cooled it to 1400 K in 9 ps and then to 100 K, and relaxed it. r²SCAN at 500 eV (PAW, Γ point, dipole correction) then relaxed it for up to 12 steps, towards 0.12 eV/Å. Atoms tagged 0 stayed where the potentials put them, and those tagged 2 moved as one body. The undoped stacks' and crystalline oxides' values were calculated beforehand in the DFT code, with the same PAW files. A threshold shift is the vacuum step of a blank, which is the same stack with a layer of HfO₂, less this stack's.", "check_against_measurements": "This method missed its check: for six elements, differences between mean shifts were 0.32 V off, where 0.25 was allowed and predicting no change gives 0.44. That supports a large change's direction, and not its size. The other quantities are unchecked. Measured with Y alone, in other stacks: −0.14 V for 0.1 nm of its oxide, and −0.22 V for 0.7 nm (Zheng et al., IEEE Transactions on Electron Devices, 2022).", "limits": "There is no silicon channel, gate metal or fixed charge, and the layer was put at the interface by hand. The potentials have no explicit long-range electrostatics. PET-MAD's energies favour large dipoles more than r²SCAN's do, so it probably exaggerates differences between layers. The slab's free faces can set its gap. The melt's height is fixed by an assumed volume for each oxide, which the added thickness mostly repeats.", "note": "This is one small glass. Its step scatters from glass to glass by 0.6 to 1.2 V, depending on the layer, so only the mean of many is a prediction. A state's shares are as the DFT code divides it among the atoms, and another division would give other shares.", "zero_of_the_shifts": "The blank only adds HfO₂ to HfO₂, which should shift nothing, yet its vacuum step lies 0.26 ± 0.05 V from that of the stack with no layer, for an unknown cause. So the zero of these shifts is unsure by about that much, and those from the blank were mostly more negative than the measured ones.", "threshold_shift_of_all_cells_V": {"mean": -0.3, "standard_error": 0.068, "cells": 128, "mean_from_the_stack_with_no_layer": -0.035}, "r2SCAN": {"vacuum_step_hafnia_less_silica_eV": -1.833, "slab_gap_eV": 4.073, "highest_filled_state_shares": {"Si": 0.03, "O": 0.95, "Hf": 0.0, "Mg": 0.02, "Y": 0.0}, "lowest_empty_state_shares": {"Si": 0.0, "O": 0.4, "Hf": 0.6, "Mg": 0.0, "Y": 0.0}, "threshold_shift_V": -0.569, "largest_force_left_eV_per_angstrom": 0.102, "dopants": {"Mg": {"effective_coordination_number": 4.02, "oxygen_bond_angstrom": 1.996, "share_of_its_oxygens_on_Si": 0.5, "share_of_its_oxygens_on_Hf": 0.55}, "Y": {"effective_coordination_number": 5.23, "oxygen_bond_angstrom": 2.316, "share_of_its_oxygens_on_Si": 0.5, "share_of_its_oxygens_on_Hf": 0.5}}, "Si_O_Si_bridges": 41, "oxygens_on_one_Si": 14, "O_O_bonds": 0}, "structure_from_the_learned_potentials": {"cell_angstrom": [10.5, 10.5, 28.0], "elements": "Si O O O O O Si Si Si O O Si O O O O Si O Si O O Si Si O O O Si O O Si O O Si Si O Si O Si O O Si Si Si O O O O O Si O O O O O O O O O Si O O O Si O Si O Si O O O Si O Hf Hf Hf O O O O O O O O O O O O Hf Hf Hf O O Hf Hf Hf O Hf Hf O Hf Hf O O O O O Hf O O O Hf Hf O Hf O O O Hf O Hf O O O O O O O O Hf O O O O O O Hf Hf Hf O Hf O O O O Mg O O O Mg O Mg Y O Mg O Y Mg O O O Mg", "tags": "11100010111010010101100000010100011110001100100101010010101101101001010122221122211221111112112221212121112211112111221221111222221221212221112211111111111111111", "positions_angstrom": [[9.675, 4.456, 11.116], [9.088, 5.075, 9.72], [5.632, 9.036, 10.134], [1.648, 9.165, 5.48], [3.771, 7.743, 5.102], [7.476, 1.032, 5.743], [3.316, 6.259, 12.645], [8.667, 5.42, 8.157], [7.096, 3.056, 12.409], [3.495, 9.227, 14.254], [2.582, 5.367, 11.5], [5.131, 8.196, 5.89], [0.915, 4.944, 16.3], [7.151, 5.95, 8.037], [3.136, 3.356, 7.046], [5.991, 3.173, 11.206], [9.757, 3.975, 6.134], [9.364, 4.419, 17.554], [4.71, 3.02, 7.018], [4.234, 7.49, 12.072], [1.976, 4.442, 9.113], [0.182, 9.459, 6.096], [2.316, 7.725, 5.799], [6.136, 0.165, 7.766], [9.752, 8.157, 5.759], [8.655, 4.036, 7.323], [6.038, 0.501, 6.206], [3.538, 9.87, 11.654], [9.465, 2.635, 5.329], [2.15, 4.053, 10.674], [4.958, 1.707, 6.08], [1.26, 6.576, 5.38], [10.224, 6.617, 5.944], [4.231, 8.624, 10.884], [3.633, 4.33, 15.679], [4.887, 2.517, 10.165], [7.148, 1.773, 13.378], [5.891, 5.716, 7.048], [1.317, 1.88, 8.347], [0.708, 3.971, 6.851], [6.175, 10.436, 9.411], [6.156, 5.71, 13.607], [0.189, 0.71, 8.506], [9.818, 6.382, 7.516], [9.032, 8.638, 10.66], [0.458, 9.828, 7.672], [9.933, 0.17, 5.381], [5.143, 0.939, 10.176], [9.016, 1.282, 6.097], [3.387, 2.966, 10.709], [6.062, 6.858, 5.874], [10.378, 0.396, 10.018], [9.345, 1.273, 7.718], [4.539, 5.926, 7.939], [3.441, 7.808, 9.712], [2.402, 7.455, 7.409], [9.988, 5.641, 12.158], [9.585, 5.311, 5.206], [3.106, 10.444, 13.145], [8.6, 3.389, 11.786], [4.741, 8.423, 7.46], [3.678, 1.353, 13.575], [10.381, 3.678, 16.392], [5.104, 2.772, 8.562], [9.031, 10.212, 10.697], [5.697, 9.625, 5.383], [1.774, 3.389, 7.916], [0.592, 3.55, 11.018], [5.662, 4.224, 6.448], [6.801, 4.199, 13.608], [3.788, 7.325, 8.216], [7.679, 0.233, 9.895], [4.418, 4.437, 22.458], [7.918, 9.689, 22.476], [6.167, 1.772, 21.361], [7.918, 0.657, 21.083], [7.32, 6.665, 12.954], [7.497, 2.129, 16.952], [6.169, 8.395, 22.845], [4.419, 3.184, 20.873], [7.921, 8.438, 20.89], [9.606, 3.501, 15.003], [9.484, 2.158, 19.264], [6.165, 5.584, 22.89], [6.164, 0.338, 22.897], [2.976, 9.661, 18.473], [4.119, 7.248, 16.836], [2.858, 5.602, 16.825], [6.23, 0.577, 17.686], [4.464, 3.248, 18.74], [6.171, 7.164, 19.211], [4.418, 0.656, 21.076], [7.836, 3.229, 18.657], [1.207, 8.509, 18.804], [4.417, 9.691, 22.473], [0.917, 0.658, 21.076], [0.917, 4.438, 22.463], [9.866, 0.158, 16.709], [4.42, 8.436, 20.889], [8.074, 7.624, 14.843], [7.916, 4.436, 22.461], [2.779, 7.282, 19.296], [2.668, 0.341, 22.894], [0.608, 2.363, 17.028], [6.751, 9.202, 14.668], [6.116, 4.285, 18.488], [2.669, 7.027, 21.37], [9.664, 3.145, 22.836], [9.801, 8.76, 16.111], [9.281, 8.559, 13.556], [4.527, 8.294, 18.663], [9.913, 6.516, 17.0], [9.671, 8.397, 22.846], [7.742, 8.362, 18.741], [9.744, 7.513, 19.015], [0.565, 10.364, 18.365], [7.918, 5.912, 21.078], [9.667, 1.775, 21.365], [5.105, 9.566, 16.851], [9.669, 7.028, 21.371], [2.669, 5.585, 22.891], [9.268, 0.875, 14.914], [7.969, 7.234, 16.998], [1.4, 10.473, 15.949], [2.552, 1.95, 19.18], [2.669, 3.145, 22.828], [0.913, 3.185, 20.879], [9.669, 0.34, 22.898], [2.668, 1.774, 21.359], [7.917, 3.185, 20.876], [2.163, 6.651, 13.742], [9.667, 5.585, 22.891], [0.919, 5.91, 21.077], [8.104, 10.088, 17.663], [0.918, 8.435, 20.889], [2.455, 0.768, 17.495], [0.918, 9.692, 22.472], [6.168, 7.027, 21.369], [6.166, 3.143, 22.83], [4.969, 8.395, 15.298], [6.092, 9.657, 19.107], [6.243, 1.869, 19.254], [4.419, 5.91, 21.072], [2.668, 8.397, 22.843], [8.952, 7.324, 11.97], [6.054, 6.59, 14.993], [4.591, 5.35, 13.189], [2.998, 4.54, 18.444], [3.301, 3.157, 14.165], [4.371, 1.656, 17.341], [0.503, 5.149, 13.896], [0.937, 8.682, 14.544], [1.45, 10.398, 13.173], [8.042, 10.413, 13.61], [1.27, 7.336, 17.106], [0.154, 1.735, 13.239], [7.929, 2.488, 15.064], [9.71, 6.365, 15.026], [1.461, 3.417, 13.62], [9.123, 0.462, 12.125], [0.794, 2.849, 18.988]]}, "structure_after_r2SCAN": {"cell_angstrom": [10.5, 10.5, 28.0], "elements": "Si O O O O O Si Si Si O O Si O O O O Si O Si O O Si Si O O O Si O O Si O O Si Si O Si O Si O O Si Si Si O O O O O Si O O O O O O O O O Si O O O Si O Si O Si O O O Si O Hf Hf Hf O O O O O O O O O O O O Hf Hf Hf O O Hf Hf Hf O Hf Hf O Hf Hf O O O O O Hf O O O Hf Hf O Hf O O O Hf O Hf O O O O O O O O Hf O O O O O O Hf Hf Hf O Hf O O O O Mg O O O Mg O Mg Y O Mg O Y Mg O O O Mg", "tags": "11100010111010010101100000010100011110001100100101010010101101101001010122221122211221111112112221212121112211112111221221111222221221212221112211111111111111111", "positions_angstrom": [[9.69, 4.354, 11.052], [9.069, 5.058, 9.713], [5.665, 8.971, 10.116], [1.648, 9.165, 5.48], [3.771, 7.743, 5.102], [7.476, 1.032, 5.743], [3.358, 6.141, 12.578], [8.667, 5.42, 8.157], [7.12, 2.928, 12.302], [3.44, 9.091, 14.145], [2.574, 5.307, 11.438], [5.131, 8.196, 5.89], [0.908, 4.702, 16.085], [7.151, 5.95, 8.037], [3.136, 3.356, 7.046], [6.007, 3.127, 11.131], [9.757, 3.975, 6.134], [9.345, 4.147, 17.336], [4.71, 3.02, 7.018], [4.285, 7.4, 12.06], [2.0, 4.428, 9.111], [0.182, 9.459, 6.096], [2.316, 7.725, 5.799], [6.136, 0.165, 7.766], [9.752, 8.157, 5.759], [8.655, 4.036, 7.323], [6.038, 0.501, 6.206], [3.572, 9.794, 11.598], [9.465, 2.635, 5.329], [2.151, 3.969, 10.653], [4.958, 1.707, 6.08], [1.26, 6.576, 5.38], [10.224, 6.617, 5.944], [4.275, 8.546, 10.872], [3.66, 4.149, 15.554], [4.884, 2.456, 10.136], [7.138, 1.612, 13.217], [5.891, 5.716, 7.048], [1.317, 1.88, 8.347], [0.708, 3.971, 6.851], [6.189, 10.381, 9.391], [6.185, 5.542, 13.44], [0.189, 0.71, 8.506], [9.818, 6.382, 7.516], [9.101, 8.526, 10.492], [0.458, 9.828, 7.672], [9.933, 0.17, 5.381], [5.159, 0.883, 10.156], [9.016, 1.282, 6.097], [3.385, 2.881, 10.693], [6.062, 6.858, 5.874], [10.396, 0.374, 10.012], [9.345, 1.273, 7.718], [4.539, 5.926, 7.939], [3.448, 7.758, 9.721], [2.402, 7.455, 7.409], [10.032, 5.524, 12.089], [9.585, 5.311, 5.206], [3.096, 10.344, 13.077], [8.627, 3.261, 11.691], [4.741, 8.423, 7.46], [3.73, 1.211, 13.546], [10.383, 3.434, 16.186], [5.104, 2.772, 8.562], [9.061, 10.096, 10.614], [5.697, 9.625, 5.383], [1.774, 3.389, 7.916], [0.585, 3.444, 10.917], [5.662, 4.224, 6.448], [6.844, 4.043, 13.519], [3.788, 7.325, 8.216], [7.702, 0.149, 9.854], [4.402, 4.122, 22.221], [7.903, 9.374, 22.239], [6.152, 1.458, 21.124], [7.902, 0.342, 20.847], [7.304, 6.492, 12.73], [7.494, 1.843, 16.755], [6.154, 8.08, 22.609], [4.404, 2.869, 20.636], [7.906, 8.124, 20.654], [9.626, 3.243, 14.789], [9.478, 1.848, 19.014], [6.15, 5.269, 22.654], [6.149, 0.023, 22.66], [2.961, 9.368, 18.282], [4.11, 7.004, 16.612], [2.828, 5.389, 16.691], [6.22, 0.29, 17.469], [4.447, 2.97, 18.5], [6.157, 6.875, 18.981], [4.402, 0.342, 20.839], [7.816, 2.948, 18.443], [1.2, 8.237, 18.585], [4.402, 9.376, 22.236], [0.902, 0.343, 20.84], [0.902, 4.123, 22.227], [9.825, -0.074, 16.556], [4.405, 8.121, 20.653], [8.08, 7.444, 14.668], [7.901, 4.122, 22.225], [2.764, 6.967, 19.045], [2.652, 0.026, 22.657], [0.611, 2.12, 16.808], [6.725, 9.014, 14.509], [6.106, 3.997, 18.273], [2.654, 6.712, 21.134], [9.649, 2.83, 22.6], [9.783, 8.529, 15.927], [9.274, 8.369, 13.38], [4.512, 8.011, 18.432], [9.895, 6.264, 16.799], [9.655, 8.082, 22.61], [7.722, 8.079, 18.528], [9.729, 7.21, 18.804], [0.566, 10.09, 18.165], [7.903, 5.597, 20.841], [9.652, 1.46, 21.128], [5.059, 9.316, 16.65], [9.654, 6.713, 21.135], [2.654, 5.27, 22.654], [9.245, 0.656, 14.778], [7.962, 6.994, 16.79], [1.363, 10.236, 15.766], [2.542, 1.646, 18.959], [2.654, 2.83, 22.592], [0.898, 2.87, 20.643], [9.654, 0.025, 22.661], [2.652, 1.459, 21.123], [7.902, 2.87, 20.639], [2.229, 6.51, 13.703], [9.652, 5.27, 22.655], [0.904, 5.595, 20.84], [8.08, 9.81, 17.476], [0.903, 8.12, 20.653], [2.471, 0.472, 17.283], [0.902, 9.377, 22.235], [6.153, 6.712, 21.133], [6.151, 2.828, 22.594], [4.937, 8.182, 15.085], [6.071, 9.373, 18.891], [6.229, 1.579, 19.031], [4.404, 5.595, 20.836], [2.652, 8.082, 22.607], [8.955, 7.18, 11.777], [6.086, 6.41, 14.821], [4.622, 5.178, 13.032], [2.954, 4.246, 18.267], [3.313, 3.018, 14.03], [4.364, 1.392, 17.119], [0.55, 4.998, 13.778], [0.919, 8.531, 14.354], [1.449, 10.315, 13.039], [7.999, 10.229, 13.483], [1.253, 7.085, 16.882], [0.12, 1.613, 13.106], [7.917, 2.285, 14.907], [9.661, 6.126, 14.843], [1.5, 3.278, 13.442], [9.124, 0.289, 12.061], [0.794, 2.563, 18.758]]}, "run_times": ["melt and quench of 2 cells with the learned potential PET-MAD, 64 runs (161 atoms): 2,203 to 5,291 s each on 4 vCPUs (AMD EPYC, Intel Xeon).", "r²SCAN relaxation, 128 runs (161 atoms): 107 to 1,640 s each on 16 vCPUs (AMD EPYC, Intel Xeon).", "HSE06 single point, 4 runs (161 atoms): 355 to 599 s each on 16 vCPUs (AMD EPYC)."]}